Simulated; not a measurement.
{"formula": "Y3CTe2", "space_group": "C2/c", "property": "Bader charges", "method": {"name": "r²SCAN+rVV10, with Bader's analysis of the density", "program": "our DFT code", "known_error": "In our tests on over 100 crystals, our DFT code's and VASP's mean charges of an element differed by 0.01 e in the median, and by about 0.3 e at most, in perchlorates, where our DFT code's match a calculation with all the electrons."}, "notes": ["Sites are numbered by element in the order of the structure's list, and are given only where an element's atoms differ by 0.05 e or more.", "A Bader charge is not an oxidation state: in a salt it's usually smaller, and in an alloy it also counts how the atoms share the space.", "Our own script averages the atoms' charges, and gives any maximum of the density on a bond between two like atoms of a non-metal or metalloid to those atoms.", "Electrons between the atoms, as in an electride, count as an atom's unless the density has a maximum there.", "The values leave out spin–orbit coupling."], "values": {"mean_charges_e": {"Y": 1.72, "C": -2.32, "Te": -1.43}, "charges_of_unlike_sites_e": {"Y1": 1.68, "Y2": 1.75}, "mean_basin_volumes_Å3": {"Y": 16.2, "C": 24.4, "Te": 38.0}}, "structure": {"cell": {"a": 13.564, "b": 5.919, "c": 7.743, "beta": 106.55}, "sites": [["Y", "4e", 0, 0.0459, 0.25], ["Y", "8f", 0.1241, 0.4998, 0.5622], ["C", "4e", 0, 0.4654, 0.25], ["Te", "8f", 0.1794, 0.0002, 0.0897]], "relaxed_in": "r²SCAN+rVV10", "starting_structure": "a calculated one from the Alexandria database"}, "ground_state": {"method": "r²SCAN+rVV10", "program": "our DFT code", "energy_above_hull_meV_per_atom": 64, "magnetic_order": "none"}, "run_times": {"this_property": ["Our DFT code, r²SCAN+rVV10 single point with Bader charges (12 atoms, 300 k-points): 20 s on 16 vCPUs (AMD EPYC)."]}}